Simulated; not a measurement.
{"formula": "ScZrPt2Zn2", "space_group": "P-3m1", "property": "relaxed structure and formation energy", "method": {"name": "r²SCAN", "program": "dft", "known_error": "On alloys and other crystals with few anions or none in our tests, it missed measured formation enthalpies by 0.05 eV per atom and volumes by 1.5% on average. Its competing phases and elements may have used any of our builds. Put on one zero, their energies agreed within 0.13 meV per atom in nine of ten, but about one magnetic run in fifty ended in another state."}, "notes": ["A learned potential took the relaxation's first steps, and DFT finished it. No distortion of lower symmetry was looked for, except any that an order of spins or orbitals brings, so the crystal may be unstable against one.", "The values with spin–orbit coupling rest on a further run, with no atom moved. All the others leave it out.", "The hull is built from a list of measured and predicted phases of these elements, in the same method. Most of those were relaxed by a learned potential and then loosely by DFT, which in a few left the potential's cell as it was.", "In our tests the cohesive energies of 22 transition metals missed by 0.4 eV per atom on average, and a compound carries its elements' errors in proportion.", "The states at the Fermi level are averaged over about 0.1 eV.", "Our list of phases has no other structure of this formula, so none was compared."], "values": {"formation_energy_eV_per_atom": -0.873, "energy_above_hull_meV_per_atom": 91, "cohesive_energy_eV_per_atom": 4.88, "band_gap_eV": 0.0, "states_at_fermi_level_per_eV_per_atom": 0.51, "unenhanced_sommerfeld_coefficient_mJ_per_K2_per_mol_of_atoms": 1.21, "density_g_per_cm3": 10.75, "volume_Å3_per_atom": 16.91, "magnetic_order": "none", "formation_energy_with_spin_orbit_eV_per_atom": -0.867, "band_gap_with_spin_orbit_eV": 0.0, "states_at_fermi_level_with_spin_orbit_per_eV_per_atom": 0.45, "dimensions_of_bonding": 3, "is_polar": false, "nearest_neighbours_Å": {"Pt–Zn": 2.54, "Sc–Zn": 2.94, "Zr–Pt": 2.94}, "neighbours": {"Sc": "6 Zn at 2.94 Å, 6 Pt at 2.97 Å and 2 Zr at 3.03 Å", "Zr": "6 Pt at 2.94 Å, 6 Zn at 2.98 Å and 2 Sc at 3.03 Å", "Pt": "5 Zn (3 at 2.54, 1 at 3.01 and 1 at 3.05 Å), 3 Zr at 2.94 Å and 3 Sc at 2.97 Å", "Zn": "5 Pt (3 at 2.54, 1 at 3.01 and 1 at 3.05 Å), 3 Sc at 2.94 Å and 3 Zr at 2.98 Å"}, "shortest_distances_of_other_pairs_Å": {"Zn–Zn": 3.89, "Pt–Pt": 3.92}, "lowest_mixture_of_other_formulas": [{"formula": "ScPtZn", "space_group": "Cmcm", "share_of_atoms": 0.5, "formation_energy_eV_per_atom": -1.015, "structure_is_from": "the Materials Project"}, {"formula": "ZrPtZn", "space_group": "Cmcm", "share_of_atoms": 0.5, "formation_energy_eV_per_atom": -0.914, "structure_is_from": "Alexandria"}], "energy_above_that_mixture_meV_per_atom": 91}, "structure": {"cell": {"a": 4.396, "c": 6.065}, "sites": [["Sc", "1a", 0, 0, 0], ["Zr", "1b", 0, 0, 0.5], ["Pt", "2d", "1/3", "2/3", 0.2537], ["Zn", "2d", "1/3", "2/3", 0.7568]], "relaxed_in": "r²SCAN", "before_relaxation": {"source": "a calculated one from the Alexandria database", "space_group": "P-3m1", "cell": {"a": 4.442, "c": 6.044}, "sites": [["Sc", "1a", 0, 0, 0], ["Zr", "1b", 0, 0, 0.5], ["Pt", "2d", "1/3", "2/3", 0.2535], ["Zn", "2d", "1/3", "2/3", 0.7572]]}}, "notes_on_the_results": {"notes": ["The formation energy is relative to hcp Sc (ferromagnetic in r²SCAN, unlike the real metal; the moments lower that metal by about 40 meV per Sc atom), ω-Zr (lower in r²SCAN than its usual form), fcc Pt and hcp Zn.", "No lower state came from starting with parallel or opposed spins."]}, "run_times": {"relaxation_and_ground_state": ["The learned potential PET-MAD, first guess at the structure, which DFT may not use (6 atoms): 11 s on 4 vCPUs (Intel Xeon).", "r²SCAN single point, 7 runs: from 7 s (6 atoms, 384 k-points, light settings) to 18 s (12 atoms, 192 k-points, spin-polarised, light settings) on 4 vCPUs (Intel Xeon), summing to 93 s.", "r²SCAN single point, 2 runs (12 atoms, 192 k-points, spin-polarised, light settings): 11 to 13 s each on 16 vCPUs.", "r²SCAN relaxation (6 atoms, 450 k-points, 5 steps): 25 s on 4 vCPUs (Intel Xeon).", "r²SCAN relaxation (6 atoms, 972 k-points, 4 steps): 7 s on 16 vCPUs (Intel Xeon).", "r²SCAN single point with band energies (6 atoms, 525 k-points, bands at 231 k-points): 14 s on 4 vCPUs (Intel Xeon).", "r²SCAN single point with density of states (6 atoms, 240 k-points, 1,920-point k-mesh for the density of states): 9 s on 4 vCPUs (Intel Xeon).", "r²SCAN+SOC single point with density of states (6 atoms, 240 k-points, 1,920-point k-mesh for the density of states): 15 s on 16 vCPUs (Intel Xeon).", "Together these used 22 vCPU-minutes."]}}